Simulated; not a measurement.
{"material": "Mo₃P on CdTe(001)", "family": "metallic compounds on III–V and II–VI semiconductors", "design": {"semiconductor": "CdTe", "face": "(001)", "contact": "Mo3P"}, "name": "Mo₃P on CdTe(001)", "semiconductor": "CdTe", "semiconductor_face": "(001)", "contact": "Mo3P", "contact_structure": "relaxed from COD 4333614", "contact_space_group": "I-42m", "spin": "none, so any magnetic order is left out", "terminating_element": null, "segregated_element": null, "method": "Periodic cells of alternating semiconductor and contact, each with two interfaces and its own orientation of the contact, which takes the strain. The learned potential PET-MAD chose each cell's endings and arrangement. Our DFT code then relaxed all but the semiconductor's middle in r²SCAN (PAW, 480 eV). A barrier joins r²SCAN's Fermi level to the bulk's HSE06 band edges through the electrostatic potential in that middle, with spin–orbit coupling in the valence edge. It and the interface energy are means of the cell's two interfaces. The interface energy is against the bulk semiconductor and the strained contact, whose strain energy is the learned potential's, at the chemical potentials given, which are in the middle of any range that is left free, and against the pure element for any added atoms. That with no reservoir has each cell at the potentials that favour it least, of those that the two crystals allow. A relaxation has settled once its forces are under 0.12 eV/Å and the next step promises under 0.03 eV, or once they are under 0.35 eV/Å and two steps have gained under 0.03 eV.", "check_against_measurements": {"summary": "This method failed its comparison with measurements on such contacts. Against 47 published barriers of cleanly laid contacts on III–V crystals, nearly all pure metals and two on an antimony-covered face, it was 0.30 eV off (root mean square), and 0.19 eV too low on average. The difference between two contacts on one crystal was 0.22 eV off, which is worse than the 0.17 eV of predicting none, though the difference between two semiconductors under one metal did beat that. These compounds, the ordered alloys and interface energies are unchecked. So these values are this method's, and aren't known to be a real contact's.", "properties": {}}, "notes": ["every interface is clean and at 0 K; the search lets the outer 3 to 4 Å of each crystal mix, which for a reactive metal can take up most or all of the contact, as that may be only 11 Å thick", "the search is short and can miss the lowest arrangement, and the barriers have no image lowering or band bending", "the k-mesh is shifted to leave out the zone's centre, so states at a band's very edge aren't sampled; a negative barrier means that the Fermi level lies in the band, and its size is rough", "VASP supplied the band edges' small steps from the k-mesh to the true extrema, and the spin–orbit shift", "the comparison with measurements above has no II–VI crystal; in a separate one, electron barriers on ZnS, ZnTe and CdTe were nearly 0.4 eV too low"], "caution": "Some of these results are doubtful; see the notes after them.", "electron_barrier_eV": 0.63, "hole_barrier_eV": 0.61, "hse06_band_gap_eV": 1.24, "interface_energy_J_per_m2": 1.01, "interface_energy_with_no_reservoir_J_per_m2": 1.51, "values_are": "means over the cells", "cells_without_a_result": 0, "barrier_standard_error_eV": 0.23, "barrier_standard_error_is": "from the difference between a cell's two interfaces", "chemical_potentials_against_the_elements_eV": {"Cd": -0.57, "Te": -0.57, "Mo": -0.24, "P": -0.72}, "cells": [{"contact_face": "(110)", "contact_strains_percent": [5.9, 1.5], "area_angstrom2": 107.6, "formula": "Cd34Mo96P37Te41", "electron_barrier_eV": 0.75, "hole_barrier_eV": 0.49, "interface_energy_J_per_m2": 1.02, "rough_electron_barriers_at_the_semiconductors_upper_and_lower_faces_from_the_field_in_its_middle_eV": [1.0, 0.51], "k_mesh": [4, 4, 1], "largest_force_eV_per_angstrom": 0.044, "relaxation_settled": true, "thickest_mixed_layer_angstrom": 0.0, "contact_atoms": 133, "contact_atoms_over_3.6_angstrom_from_the_semiconductors": 100, "structure_from_the_learned_potential": {"lattice_angstrom": [[4.639, 9.278, 0.0], [-9.278, 4.639, 0.0], [-0.258, -3.401, 43.744]], "species": ["Mo", "Mo", "Mo", "Mo", "Mo", "Mo", "Mo", "Mo", "Mo", "Mo", "Mo", "Mo", "Mo", "Mo", "Mo", "Mo", "Mo", "Mo", "P", "P", "P", "P", "P", "P", "Mo", "Mo", "Mo", "Te", "Te", "Te", "Te", "Te", "Te", "Cd", "Cd", "Cd", "Cd", "Cd", "Te", "Te", "Te", "Te", "Te", "Cd", "Cd", "Cd", "Cd", "Cd", "Te", "Te", "Te", "Te", "Te", "Cd", "Cd", "Cd", "Cd", "Cd", "Te", "Te", "Te", "Te", "Te", "Cd", "Cd", "Cd", "Cd", "Cd", "Te", "Te", "Te", "Te", "Te", "Cd", "Cd", "Cd", "Cd", "Cd", "Te", "Te", "Te", "Te", "Te", "Cd", "Cd", "Cd", "Cd", "Cd", "Te", "Te", "Te", "Te", "Te", "Cd", "Cd", "Cd", "Cd", "Te", "Te", "Te", "Te", "Te", "P", "Mo", "Mo", "Mo", "Mo", "P", "P", "P", "P", "P", "P", "Mo", "Mo", "Mo", "Mo", "Mo", "Mo", "Mo", "Mo", "Mo", "Mo", "Mo", "Mo", "Mo", "Mo", "Mo", "Mo", "Mo", "P", "P", "P", "P", "P", "P", "Mo", "Mo", "Mo", "Mo", "Mo", "Mo", "Mo", "Mo", "Mo", "Mo", "Mo", "Mo", "Mo", "Mo", "Mo", "Mo", "Mo", "Mo", "P", "P", "P", "P", "P", "P", "Mo", "Mo", "Mo", "Mo", "Mo", "Mo", "Mo", "Mo", "Mo", "Mo", "Mo", "Mo", "Mo", "Mo", "Mo", "Mo", "Mo", "Mo", "P", "P", "P", "P", "P", "P", "Mo", "Mo", "Mo", "Mo", "Mo", "Mo", "Mo", "Mo", "Mo", "Mo", "Mo", "Mo", "Mo", "Mo", "Mo", "Mo", "Mo", "Mo", "P", "P", "P", "P", "P", "P"], "cartesian_positions_angstrom": [[3.643, 8.319, -16.136], [0.654, 9.486, -16.108], [-5.638, 5.245, -16.109], [0.676, 1.745, -16.096], [-3.974, 7.93, -16.084], [-1.018, 6.785, -16.079], [-3.528, 3.153, -15.779], [1.15, 4.677, -15.76], [-3.514, 10.885, -15.742], [-1.176, 3.848, -14.5], [-1.145, 11.614, -14.486], [-5.804, 10.176, -14.44], [1.335, 7.49, -14.149], [-7.849, 4.466, -14.113], [-3.226, 5.942, -14.092], [-1.623, 0.94, -14.088], [-1.68, 8.732, -14.082], [-6.228, 7.21, -14.087], [3.954, 7.872, -13.807], [-5.325, 4.65, -13.786], [0.532, 9.979, -13.733], [-4.115, 8.511, -13.746], [-0.704, 6.151, -13.744], [0.535, 2.259, -13.716], [-3.386, 3.095, -13.076], [-3.449, 10.931, -13.033], [1.186, 4.584, -13.028], [2.524, 6.541, -11.786], [-7.461, 3.841, -11.416], [-2.816, 5.206, -11.402], [-2.023, 9.235, -11.333], [-6.605, 7.582, -11.335], [-2.079, 1.312, -11.32], [-0.072, 4.595, -10.355], [-4.538, 8.994, -9.95], [-5.054, 4.513, -9.859], [0.376, 9.429, -9.83], [-0.037, 0.101, -9.502], [0.09, 6.924, -8.423], [-4.715, 11.44, -8.246], [0.027, 2.552, -8.174], [-4.683, 2.342, -8.082], [-4.598, 6.809, -8.087], [2.257, 6.938, -6.573], [-2.292, 2.34, -6.53], [-2.162, 6.953, -6.61], [-2.441, 11.585, -6.539], [-6.93, 6.978, -6.524], [2.32, 9.278, -4.92], [-2.32, 4.639, -4.92], [-2.32, 9.278, -4.92], [-6.959, 4.639, -4.92], [-6.959, 9.278, -4.92], [-4.639, 9.278, -3.28], [0.0, 0.0, -3.28], [0.0, 4.639, -3.28], [0.0, 9.278, -3.28], [-4.639, 4.639, -3.28], [-4.639, 11.598, -1.64], [0.0, 2.32, -1.64], [0.0, 6.959, -1.64], [0.0, 11.598, -1.64], [-4.639, 6.959, -1.64], [-2.32, 6.959, 0.0], [-2.32, 11.598, 0.0], [-6.959, 6.959, 0.0], [2.32, 6.959, 0.0], [-2.32, 2.32, 0.0], [-2.32, 9.278, 1.64], [-6.959, 4.639, 1.64], [-6.959, 9.278, 1.64], [2.32, 9.278, 1.64], [-2.32, 4.639, 1.64], [0.0, 4.639, 3.28], [0.0, 9.278, 3.28], [-4.639, 4.639, 3.28], [-4.639, 9.278, 3.28], [0.0, 0.0, 3.28], [0.0, 6.959, 4.92], [0.0, 11.598, 4.92], [-4.639, 6.959, 4.92], [-4.639, 11.598, 4.92], [0.0, 2.32, 4.92], [-6.952, 6.85, 6.534], [2.308, 6.93, 6.55], [-2.319, 2.456, 6.543], [-2.333, 6.91, 6.624], [-2.32, 11.585, 6.608], [-6.46, 4.637, 8.185], [-2.58, 4.608, 8.283], [-2.248, 9.25, 8.225], [2.294, 4.582, 8.168], [2.31, 9.328, 8.173], [-8.987, 4.575, 9.072], [-0.162, 4.601, 9.546], [-4.567, 9.249, 9.693], [1.421, 9.318, 10.885], [-1.158, 10.468, 11.422], [-4.894, 12.41, 11.458], [0.233, 6.708, 11.442], [-4.256, 5.602, 11.61], [0.109, 2.282, 11.745], [-5.286, 8.595, 12.032], [-6.365, 6.667, 13.019], [-1.37, 8.276, 13.058], [3.227, 9.722, 13.142], [-3.832, 7.446, 13.619], [-6.723, 4.256, 13.734], [-3.309, 2.055, 13.751], [2.604, 7.427, 13.893], [1.288, 3.703, 13.9], [-1.974, 5.839, 13.92], [-3.278, 9.804, 13.987], [-1.176, 11.091, 14.16], [-4.177, 12.274, 14.187], [0.468, 6.114, 14.176], [-4.245, 4.557, 14.168], [-1.189, 3.318, 14.191], [-5.847, 9.528, 14.209], [0.863, 9.055, 14.594], [-8.422, 5.901, 14.619], [-5.98, 6.761, 15.694], [-1.58, 8.224, 15.747], [3.17, 9.754, 15.848], [-6.518, 3.782, 16.137], [-3.58, 2.596, 16.152], [2.734, 6.838, 16.238], [1.085, 4.167, 16.231], [-1.853, 5.241, 16.235], [-3.567, 10.429, 16.273], [-1.046, 2.816, 16.541], [-5.696, 9.053, 16.583], [-1.043, 10.558, 16.55], [-4.365, 12.815, 16.59], [-4.378, 5.076, 16.529], [0.238, 6.645, 16.559], [-8.372, 5.938, 17.286], [-3.755, 7.482, 17.18], [0.846, 9.014, 17.276], [-3.005, 12.404, 18.556], [-3.057, 4.65, 18.538], [1.586, 6.191, 18.565], [-0.25, 3.972, 18.554], [-4.89, 10.183, 18.571], [-0.231, 11.734, 18.54], [3.431, 8.462, 18.546], [-5.837, 5.36, 18.513], [-1.207, 6.89, 18.528], [-2.056, 1.736, 18.535], [-6.698, 7.915, 18.539], [-2.059, 9.477, 18.529], [-8.426, 5.921, 19.825], [-3.769, 7.475, 19.729], [0.846, 9.014, 19.821], [-1.103, 2.86, 20.514], [-5.724, 9.025, 20.514], [-1.1, 10.602, 20.497], [-4.4, 12.755, 20.503], [-4.401, 5.07, 20.507], [0.229, 6.582, 20.515], [1.059, 4.106, 20.92], [-3.571, 10.293, 20.914], [-3.579, 2.564, 20.914], [-6.556, 3.801, 20.924], [-1.929, 5.337, 20.912], [2.709, 6.876, 20.923], [3.17, 9.785, 21.248], [-6.11, 6.694, 21.251], [-1.482, 8.243, 21.24], [-8.429, 5.921, 22.574], [-3.795, 7.467, 22.563], [0.853, 9.013, 22.564], [-1.256, 11.067, 22.896], [-1.264, 3.334, 22.904], [-5.901, 9.518, 22.902], [0.387, 6.103, 22.906], [-4.245, 12.291, 22.899], [-4.246, 4.563, 22.897], [1.216, 3.627, 23.312], [-3.418, 9.815, 23.305], [-3.418, 2.081, 23.308], [-6.724, 4.262, 23.316], [-2.09, 5.812, 23.307], [2.554, 7.354, 23.312], [-6.108, 6.698, 24.016], [-1.465, 8.243, 24.001], [3.175, 9.787, 24.008], [-5.35, 3.876, 25.262], [-0.728, 5.421, 25.269], [-5.356, 11.605, 25.265], [2.064, 4.763, 25.266], [-2.559, 10.96, 25.253], [-2.561, 3.223, 25.264], [-8.17, 4.583, 25.282], [-3.531, 6.131, 25.286], [1.114, 7.672, 25.284], [0.248, 2.508, 25.292], [-4.381, 8.688, 25.277], [0.258, 10.238, 25.281], [-6.101, 6.706, 26.548], [-1.456, 8.243, 26.542], [3.186, 9.784, 26.545], [1.237, 3.622, 27.255], [-3.386, 9.823, 27.226], [-3.394, 2.097, 27.239], [-6.705, 4.273, 27.238], [-2.077, 5.838, 27.258], [2.573, 7.371, 27.253]]}, "structure_relaxed_in_r2scan": {"lattice_angstrom": [[4.639, 9.278, 0.0], [-9.278, 4.639, 0.0], [-0.331, -3.387, 43.832]], "species": ["Mo", "Mo", "Mo", "Mo", "Mo", "Mo", "Mo", "Mo", "Mo", "Mo", "Mo", "Mo", "Mo", "Mo", "Mo", "Mo", "Mo", "Mo", "P", "P", "P", "P", "P", "P", "Mo", "Mo", "Mo", "Te", "Te", "Te", "Te", "Te", "Te", "Cd", "Cd", "Cd", "Cd", "Cd", "Te", "Te", "Te", "Te", "Te", "Cd", "Cd", "Cd", "Cd", "Cd", "Te", "Te", "Te", "Te", "Te", "Cd", "Cd", "Cd", "Cd", "Cd", "Te", "Te", "Te", "Te", "Te", "Cd", "Cd", "Cd", "Cd", "Cd", "Te", "Te", "Te", "Te", "Te", "Cd", "Cd", "Cd", "Cd", "Cd", "Te", "Te", "Te", "Te", "Te", "Cd", "Cd", "Cd", "Cd", "Cd", "Te", "Te", "Te", "Te", "Te", "Cd", "Cd", "Cd", "Cd", "Te", "Te", "Te", "Te", "Te", "P", "Mo", "Mo", "Mo", "Mo", "P", "P", "P", "P", "P", "P", "Mo", "Mo", "Mo", "Mo", "Mo", "Mo", "Mo", "Mo", "Mo", "Mo", "Mo", "Mo", "Mo", "Mo", "Mo", "Mo", "Mo", "P", "P", "P", "P", "P", "P", "Mo", "Mo", "Mo", "Mo", "Mo", "Mo", "Mo", "Mo", "Mo", "Mo", "Mo", "Mo", "Mo", "Mo", "Mo", "Mo", "Mo", "Mo", "P", "P", "P", "P", "P", "P", "Mo", "Mo", "Mo", "Mo", "Mo", "Mo", "Mo", "Mo", "Mo", "Mo", "Mo", "Mo", "Mo", "Mo", "Mo", "Mo", "Mo", "Mo", "P", "P", "P", "P", "P", "P", "Mo", "Mo", "Mo", "Mo", "Mo", "Mo", "Mo", "Mo", "Mo", "Mo", "Mo", "Mo", "Mo", "Mo", "Mo", "Mo", "Mo", "Mo", "P", "P", "P", "P", "P", "P"], "cartesian_positions_angstrom": [[3.758, 8.28, -16.166], [0.732, 9.507, -16.145], [-5.538, 5.188, -16.136], [0.762, 1.769, -16.132], [-3.894, 7.965, -16.106], [-0.901, 6.722, -16.107], [-3.437, 3.128, -15.874], [1.278, 4.669, -15.821], [-3.422, 10.868, -15.821], [-1.038, 3.897, -14.543], [-0.997, 11.637, -14.516], [-5.643, 10.182, -14.378], [1.396, 7.471, -14.182], [-7.807, 4.445, -14.109], [-3.215, 5.896, -14.118], [-1.637, 0.967, -14.118], [-1.653, 8.708, -14.082], [-6.201, 7.217, -14.127], [3.919, 7.944, -13.828], [-5.356, 4.728, -13.792], [0.564, 9.872, -13.78], [-4.053, 8.359, -13.756], [-0.732, 6.255, -13.734], [0.574, 2.172, -13.75], [-3.336, 3.09, -13.178], [-3.387, 10.954, -13.139], [1.18, 4.568, -13.127], [2.424, 6.51, -11.762], [-7.489, 3.823, -11.41], [-2.854, 5.126, -11.435], [-2.076, 9.296, -11.352], [-6.629, 7.62, -11.379], [-2.077, 1.389, -11.346], [-0.055, 4.697, -10.413], [-4.605, 9.029, -9.913], [-5.096, 4.537, -9.821], [0.373, 9.44, -9.871], [-0.063, 0.079, -9.489], [0.042, 6.964, -8.421], [-4.734, 11.442, -8.214], [0.015, 2.551, -8.206], [-4.68, 2.336, -8.092], [-4.636, 6.825, -8.086], [2.214, 6.94, -6.567], [-2.283, 2.34, -6.536], [-2.197, 6.955, -6.596], [-2.427, 11.585, -6.537], [-6.98, 6.974, -6.523], [2.32, 9.278, -4.92], [-2.32, 4.639, -4.92], [-2.32, 9.278, -4.92], [-6.959, 4.639, -4.92], [-6.959, 9.278, -4.92], [-4.639, 9.278, -3.28], [0.0, 0.0, -3.28], [0.0, 4.639, -3.28], [0.0, 9.278, -3.28], [-4.639, 4.639, -3.28], [-4.639, 11.598, -1.64], [0.0, 2.32, -1.64], [0.0, 6.959, -1.64], [0.0, 11.598, -1.64], [-4.639, 6.959, -1.64], [-2.32, 6.959, 0.0], [-2.32, 11.598, 0.0], [-6.959, 6.959, 0.0], [2.32, 6.959, 0.0], [-2.32, 2.32, 0.0], [-2.32, 9.278, 1.64], [-6.959, 4.639, 1.64], [-6.959, 9.278, 1.64], [2.32, 9.278, 1.64], [-2.32, 4.639, 1.64], [0.0, 4.639, 3.28], [0.0, 9.278, 3.28], [-4.639, 4.639, 3.28], [-4.639, 9.278, 3.28], [0.0, 0.0, 3.28], [0.0, 6.959, 4.92], [0.0, 11.598, 4.92], [-4.639, 6.959, 4.92], [-4.639, 11.598, 4.92], [0.0, 2.32, 4.92], [-6.952, 6.827, 6.536], [2.309, 6.922, 6.544], [-2.318, 2.47, 6.524], [-2.331, 6.903, 6.605], [-2.325, 11.584, 6.616], [-6.516, 4.625, 8.225], [-2.617, 4.617, 8.257], [-2.262, 9.233, 8.219], [2.231, 4.579, 8.173], [2.245, 9.34, 8.136], [-9.069, 4.667, 9.025], [-0.226, 4.607, 9.566], [-4.618, 9.198, 9.642], [1.42, 9.429, 10.893], [-1.232, 10.42, 11.429], [-4.931, 12.538, 11.492], [0.164, 6.768, 11.436], [-4.298, 5.633, 11.594], [-0.126, 2.319, 11.693], [-5.282, 8.602, 12.034], [-6.305, 6.685, 13.126], [-1.401, 8.274, 13.112], [3.172, 9.736, 13.215], [-3.798, 7.466, 13.608], [-6.71, 4.212, 13.768], [-3.376, 2.154, 13.71], [2.597, 7.317, 13.895], [1.244, 3.751, 13.878], [-1.996, 5.772, 13.946], [-3.338, 9.88, 13.976], [-1.186, 11.08, 14.147], [-4.221, 12.287, 14.223], [0.439, 6.114, 14.156], [-4.233, 4.581, 14.174], [-1.202, 3.33, 14.213], [-5.839, 9.523, 14.237], [0.957, 9.084, 14.567], [-8.405, 5.944, 14.571], [-5.941, 6.766, 15.743], [-1.552, 8.212, 15.814], [3.189, 9.742, 15.94], [-6.485, 3.818, 16.148], [-3.515, 2.565, 16.139], [2.757, 6.88, 16.242], [1.139, 4.142, 16.226], [-1.817, 5.268, 16.263], [-3.492, 10.406, 16.287], [-1.027, 2.849, 16.549], [-5.694, 9.114, 16.619], [-1.018, 10.602, 16.535], [-4.327, 12.78, 16.611], [-4.329, 5.005, 16.561], [0.28, 6.6, 16.562], [-8.342, 5.95, 17.292], [-3.766, 7.467, 17.187], [0.835, 9.001, 17.308], [-2.97, 12.365, 18.576], [-3.02, 4.612, 18.574], [1.607, 6.175, 18.586], [-0.238, 4.005, 18.572], [-4.887, 10.229, 18.593], [-0.211, 11.739, 18.546], [3.47, 8.48, 18.595], [-5.799, 5.361, 18.561], [-1.151, 6.921, 18.583], [-1.994, 1.735, 18.571], [-6.674, 7.904, 18.58], [-1.994, 9.494, 18.57], [-8.376, 5.918, 19.82], [-3.724, 7.491, 19.743], [0.918, 9.04, 19.826], [-1.055, 2.886, 20.548], [-5.687, 9.048, 20.536], [-1.052, 10.632, 20.54], [-4.344, 12.736, 20.536], [-4.352, 5.07, 20.544], [0.282, 6.595, 20.565], [1.112, 4.113, 20.958], [-3.52, 10.299, 20.949], [-3.526, 2.564, 20.951], [-6.502, 3.822, 20.961], [-1.888, 5.354, 20.946], [2.752, 6.887, 20.964], [3.23, 9.798, 21.298], [-6.06, 6.709, 21.287], [-1.43, 8.263, 21.296], [-8.382, 5.93, 22.6], [-3.757, 7.478, 22.582], [0.891, 9.014, 22.606], [-1.198, 11.068, 22.932], [-1.216, 3.342, 22.934], [-5.847, 9.517, 22.929], [0.433, 6.119, 22.94], [-4.203, 12.312, 22.932], [-4.197, 4.58, 22.927], [1.255, 3.654, 23.352], [-3.377, 9.845, 23.341], [-3.375, 2.11, 23.35], [-6.671, 4.245, 23.358], [-2.041, 5.809, 23.346], [2.609, 7.342, 23.36], [-6.07, 6.694, 24.079], [-1.43, 8.252, 24.061], [3.216, 9.794, 24.058], [-5.33, 3.832, 25.322], [-0.707, 5.394, 25.323], [-5.328, 11.552, 25.322], [2.058, 4.797, 25.319], [-2.558, 10.982, 25.309], [-2.567, 3.254, 25.321], [-8.143, 4.597, 25.315], [-3.504, 6.137, 25.31], [1.141, 7.692, 25.315], [0.278, 2.507, 25.316], [-4.34, 8.691, 25.302], [0.293, 10.244, 25.316], [-6.092, 6.719, 26.604], [-1.482, 8.233, 26.593], [3.198, 9.799, 26.592], [1.226, 3.674, 27.304], [-3.405, 9.871, 27.29], [-3.395, 2.132, 27.308], [-6.674, 4.23, 27.294], [-2.062, 5.776, 27.312], [2.594, 7.324, 27.292]]}}, {"contact_face": "(100)", "contact_strains_percent": [-3.7, -5.3], "area_angstrom2": 86.1, "formula": "Cd27Mo76P28Te32", "electron_barrier_eV": 0.5, "hole_barrier_eV": 0.74, "interface_energy_J_per_m2": 0.99, "rough_electron_barriers_at_the_semiconductors_upper_and_lower_faces_from_the_field_in_its_middle_eV": [0.9, 0.11], "depth_of_the_deepest_atom_whose_bonding_differs_from_the_bulks_angstrom": 3.4, "k_mesh": [4, 4, 1], "largest_force_eV_per_angstrom": 0.089, "relaxation_settled": true, "thickest_mixed_layer_angstrom": 0.0, "contact_atoms": 104, "contact_atoms_over_3.6_angstrom_from_the_semiconductors": 82, "structure_from_the_learned_potential": {"lattice_angstrom": [[9.278, 0.0, 0.0], [0.0, 9.278, 0.0], [0.25, -1.964, 41.632]], "species": ["Mo", "Mo", "Mo", "Mo", "P", "P", "P", "P", "Mo", "Mo", "Mo", "Mo", "Mo", "Mo", "Mo", "Mo", "Mo", "Mo", "Mo", "Mo", "Mo", "Mo", "P", "P", "P", "P", "Te", "Te", "Te", "Te", "Cd", "Cd", "Cd", "Cd", "Te", "Te", "Te", "Te", "Cd", "Cd", "Cd", "Cd", "Te", "Te", "Te", "Te", "Cd", "Cd", "Cd", "Cd", "Te", "Te", "Te", "Te", "Cd", "Cd", "Cd", "Cd", "Te", "Te", "Te", "Te", "Cd", "Cd", "Cd", "Cd", "Te", "Te", "Te", "Te", "Cd", "Cd", "Cd", "Cd", "Te", "Te", "Te", "Te", "Cd", "Cd", "Cd", "Te", "Te", "Te", "Te", "P", "P", "P", "Mo", "P", "Mo", "Mo", "Mo", "Mo", "Mo", "Mo", "Mo", "Mo", "Mo", "Mo", "Mo", "Mo", "Mo", "P", "P", "P", "P", "Mo", "Mo", "Mo", "Mo", "Mo", "Mo", "Mo", "Mo", "Mo", "Mo", "P", "P", "P", "P", "Mo", "Mo", "Mo", "Mo", "Mo", "Mo", "Mo", "Mo", "Mo", "Mo", "Mo", "Mo", "Mo", "Mo", "P", "P", "P", "P", "Mo", "Mo", "Mo", "Mo", "Mo", "Mo", "Mo", "Mo", "Mo", "Mo", "P", "P", "P", "P", "Mo", "Mo", "Mo", "Mo", "Mo", "Mo", "Mo", "Mo", "Mo", "Mo"], "cartesian_positions_angstrom": [[8.259, 7.01, -16.562], [3.62, 7.01, -16.559], [5.992, 1.564, -16.404], [1.352, 1.564, -16.404], [4.768, 4.527, -16.327], [0.129, 4.524, -16.328], [2.444, 8.884, -15.434], [7.083, 8.883, -15.434], [1.286, 6.383, -15.245], [5.928, 6.384, -15.243], [3.714, 2.508, -15.372], [8.353, 2.507, -15.371], [0.102, 9.007, -14.719], [4.742, 9.007, -14.719], [8.21, 5.193, -14.337], [3.571, 5.193, -14.336], [6.026, 3.599, -14.359], [1.388, 3.598, -14.358], [2.386, 1.151, -13.512], [7.025, 1.15, -13.512], [2.459, 7.567, -13.25], [7.098, 7.567, -13.248], [0.139, 7.069, -13.184], [4.778, 7.069, -13.184], [4.692, 1.771, -13.236], [9.331, 1.77, -13.236], [6.893, 4.956, -11.886], [2.253, 4.956, -11.887], [2.316, 9.206, -11.049], [6.955, 9.207, -11.048], [4.473, 4.627, -10.078], [9.112, 4.627, -10.076], [9.27, 9.246, -9.538], [4.63, 9.247, -9.537], [9.3, 2.455, -8.221], [4.661, 2.456, -8.221], [4.661, 6.795, -8.174], [9.3, 6.795, -8.174], [6.988, 2.347, -6.548], [6.988, 6.936, -6.532], [2.349, 2.347, -6.547], [2.349, 6.936, -6.532], [6.959, 4.639, -4.92], [6.959, 9.278, -4.92], [2.32, 4.639, -4.92], [2.32, 9.278, -4.92], [0.0, 0.0, -3.28], [0.0, 4.639, -3.28], [4.639, 0.0, -3.28], [4.639, 4.639, -3.28], [0.0, 2.32, -1.64], [0.0, 6.959, -1.64], [4.639, 2.32, -1.64], [4.639, 6.959, -1.64], [2.32, 6.959, 0.0], [2.32, 2.32, 0.0], [6.959, 6.959, 0.0], [6.959, 2.32, 0.0], [2.32, 9.278, 1.64], [2.32, 4.639, 1.64], [6.959, 9.278, 1.64], [6.959, 4.639, 1.64], [4.639, 4.639, 3.28], [4.639, 0.0, 3.28], [9.278, 4.639, 3.28], [9.278, 0.0, 3.28], [4.639, 6.959, 4.92], [4.639, 2.32, 4.92], [9.278, 6.959, 4.92], [9.278, 2.32, 4.92], [6.951, 2.34, 6.619], [6.952, 6.971, 6.573], [2.338, 2.325, 6.618], [2.327, 6.868, 6.498], [2.704, 9.158, 8.043], [6.732, 9.27, 8.234], [2.099, 4.704, 8.284], [6.757, 4.709, 8.307], [0.086, 9.203, 8.673], [4.313, 4.876, 10.031], [8.927, 4.723, 10.088], [4.646, 1.899, 10.486], [0.898, 2.04, 10.568], [0.534, 7.396, 11.529], [5.198, 7.4, 11.552], [7.366, 4.206, 12.536], [2.765, 4.279, 12.589], [7.324, 0.233, 12.862], [5.053, 3.507, 12.603], [2.685, 0.19, 12.932], [5.005, 0.745, 12.866], [0.391, 0.74, 12.897], [0.463, 3.584, 12.759], [6.156, 6.035, 13.784], [1.526, 6.079, 13.779], [8.557, 7.614, 13.929], [3.935, 7.59, 13.945], [7.318, 2.284, 14.203], [2.7, 2.265, 14.242], [8.527, 4.859, 14.631], [3.949, 4.822, 14.639], [6.293, 8.706, 14.935], [1.631, 8.714, 14.974], [5.041, 2.448, 14.892], [0.396, 2.363, 14.914], [7.308, 6.613, 15.844], [2.675, 6.592, 15.843], [1.572, 4.239, 16.03], [3.95, 0.447, 15.841], [6.238, 4.246, 16.108], [8.558, 0.429, 15.879], [0.334, 6.82, 16.486], [4.979, 6.815, 16.488], [1.63, 1.456, 16.954], [6.244, 1.469, 16.924], [8.466, 3.157, 16.988], [3.81, 3.172, 17.006], [0.366, 8.83, 17.846], [5.0, 8.832, 17.838], [0.37, 4.988, 18.087], [5.004, 4.995, 18.115], [7.316, 5.605, 18.192], [2.672, 5.603, 18.179], [7.307, 8.211, 17.797], [2.675, 8.209, 17.789], [1.604, 3.094, 18.97], [6.24, 3.085, 18.981], [8.444, 1.408, 18.844], [3.802, 1.409, 18.838], [0.35, 7.001, 19.49], [4.987, 7.002, 19.494], [1.611, 0.269, 19.828], [6.249, 0.27, 19.823], [8.569, 4.118, 20.076], [3.928, 4.118, 20.088], [7.333, 7.203, 20.187], [2.693, 7.203, 20.182], [0.38, 2.087, 20.941], [5.018, 2.084, 20.943], [8.569, 9.016, 21.275], [3.928, 9.017, 21.275], [6.243, 5.164, 21.066], [1.6, 5.166, 21.065], [7.312, 2.289, 21.639], [2.67, 2.288, 21.637], [8.549, 6.192, 22.154], [3.909, 6.193, 22.155], [6.117, 7.877, 22.267], [1.478, 7.876, 22.267], [7.314, 4.288, 23.052], [2.675, 4.288, 23.052], [7.323, 0.451, 23.249], [2.684, 0.451, 23.25], [4.99, 1.07, 23.318], [0.351, 1.069, 23.316], [4.987, 3.686, 22.982], [0.348, 3.686, 22.98], [8.568, 7.822, 24.182], [3.929, 7.822, 24.182], [6.113, 6.143, 24.127], [1.474, 6.143, 24.127], [7.31, 2.431, 24.649], [2.671, 2.431, 24.649]]}, "structure_relaxed_in_r2scan": {"lattice_angstrom": [[9.278, 0.0, 0.0], [0.0, 9.278, 0.0], [0.264, -2.074, 41.712]], "species": ["Mo", "Mo", "Mo", "Mo", "P", "P", "P", "P", "Mo", "Mo", "Mo", "Mo", "Mo", "Mo", "Mo", "Mo", "Mo", "Mo", "Mo", "Mo", "Mo", "Mo", "P", "P", "P", "P", "Te", "Te", "Te", "Te", "Cd", "Cd", "Cd", "Cd", "Te", "Te", "Te", "Te", "Cd", "Cd", "Cd", "Cd", "Te", "Te", "Te", "Te", "Cd", "Cd", "Cd", "Cd", "Te", "Te", "Te", "Te", "Cd", "Cd", "Cd", "Cd", "Te", "Te", "Te", "Te", "Cd", "Cd", "Cd", "Cd", "Te", "Te", "Te", "Te", "Cd", "Cd", "Cd", "Cd", "Te", "Te", "Te", "Te", "Cd", "Cd", "Cd", "Te", "Te", "Te", "Te", "P", "P", "P", "Mo", "P", "Mo", "Mo", "Mo", "Mo", "Mo", "Mo", "Mo", "Mo", "Mo", "Mo", "Mo", "Mo", "Mo", "P", "P", "P", "P", "Mo", "Mo", "Mo", "Mo", "Mo", "Mo", "Mo", "Mo", "Mo", "Mo", "P", "P", "P", "P", "Mo", "Mo", "Mo", "Mo", "Mo", "Mo", "Mo", "Mo", "Mo", "Mo", "Mo", "Mo", "Mo", "Mo", "P", "P", "P", "P", "Mo", "Mo", "Mo", "Mo", "Mo", "Mo", "Mo", "Mo", "Mo", "Mo", "P", "P", "P", "P", "Mo", "Mo", "Mo", "Mo", "Mo", "Mo", "Mo", "Mo", "Mo", "Mo"], "cartesian_positions_angstrom": [[8.178, 7.12, -16.51], [3.539, 7.121, -16.513], [5.957, 1.638, -16.419], [1.32, 1.638, -16.42], [4.771, 4.448, -16.302], [0.132, 4.452, -16.3], [2.402, 8.982, -15.4], [7.04, 8.982, -15.401], [1.201, 6.404, -15.275], [5.838, 6.402, -15.278], [3.688, 2.482, -15.301], [8.329, 2.484, -15.3], [0.073, 9.039, -14.721], [4.711, 9.038, -14.721], [8.157, 5.274, -14.409], [3.518, 5.273, -14.411], [6.017, 3.563, -14.341], [1.377, 3.563, -14.341], [2.3, 1.207, -13.458], [6.939, 1.206, -13.46], [2.488, 7.562, -13.289], [7.126, 7.563, -13.292], [0.166, 7.136, -13.179], [4.805, 7.136, -13.18], [4.613, 1.739, -13.169], [9.252, 1.739, -13.168], [6.904, 4.928, -11.906], [2.266, 4.927, -11.905], [2.305, 9.151, -11.028], [6.944, 9.15, -11.029], [4.497, 4.647, -10.101], [9.137, 4.648, -10.103], [9.257, 9.258, -9.52], [4.619, 9.257, -9.52], [9.298, 2.469, -8.23], [4.66, 2.468, -8.23], [4.65, 6.792, -8.177], [9.289, 6.792, -8.177], [6.983, 2.346, -6.561], [6.975, 6.936, -6.542], [2.344, 2.346, -6.561], [2.335, 6.936, -6.542], [6.959, 4.639, -4.92], [6.959, 9.278, -4.92], [2.32, 4.639, -4.92], [2.32, 9.278, -4.92], [0.0, 0.0, -3.28], [0.0, 4.639, -3.28], [4.639, 0.0, -3.28], [4.639, 4.639, -3.28], [0.0, 2.32, -1.64], [0.0, 6.959, -1.64], [4.639, 2.32, -1.64], [4.639, 6.959, -1.64], [2.32, 6.959, 0.0], [2.32, 2.32, 0.0], [6.959, 6.959, 0.0], [6.959, 2.32, 0.0], [2.32, 9.278, 1.64], [2.32, 4.639, 1.64], [6.959, 9.278, 1.64], [6.959, 4.639, 1.64], [4.639, 4.639, 3.28], [4.639, 0.0, 3.28], [9.278, 4.639, 3.28], [9.278, 0.0, 3.28], [4.639, 6.959, 4.92], [4.639, 2.32, 4.92], [9.278, 6.959, 4.92], [9.278, 2.32, 4.92], [6.954, 2.295, 6.615], [6.956, 7.017, 6.578], [2.333, 2.304, 6.624], [2.32, 6.906, 6.495], [2.718, 9.16, 8.078], [6.742, 9.27, 8.274], [2.134, 4.721, 8.262], [6.823, 4.703, 8.266], [0.105, 9.23, 8.753], [4.408, 4.866, 9.959], [8.972, 4.725, 10.094], [4.478, 1.931, 10.57], [0.981, 2.075, 10.655], [0.492, 7.365, 11.573], [5.149, 7.258, 11.588], [7.411, 4.19, 12.59], [2.812, 4.276, 12.671], [7.265, 0.286, 12.793], [5.099, 3.589, 12.664], [2.633, 0.221, 12.975], [4.948, 0.817, 12.951], [0.337, 0.748, 12.927], [0.518, 3.685, 12.844], [6.126, 6.041, 13.837], [1.471, 6.071, 13.807], [8.575, 7.71, 14.002], [3.968, 7.681, 14.007], [7.329, 2.261, 14.23], [2.687, 2.287, 14.305], [8.465, 4.879, 14.711], [3.921, 4.85, 14.727], [6.289, 8.77, 14.916], [1.618, 8.76, 15.022], [5.03, 2.42, 14.888], [0.376, 2.357, 14.905], [7.297, 6.71, 15.874], [2.67, 6.674, 15.864], [1.533, 4.243, 16.026], [3.934, 0.47, 15.936], [6.191, 4.228, 16.086], [8.529, 0.454, 15.973], [0.328, 6.86, 16.542], [4.986, 6.868, 16.544], [1.598, 1.484, 16.996], [6.23, 1.492, 16.966], [8.447, 3.125, 16.995], [3.786, 3.132, 17.029], [0.339, 8.856, 17.943], [4.976, 8.86, 17.943], [0.338, 4.968, 18.08], [4.972, 4.98, 18.094], [7.292, 5.588, 18.167], [2.644, 5.591, 18.16], [7.294, 8.248, 17.94], [2.656, 8.246, 17.919], [1.603, 3.091, 19.057], [6.239, 3.09, 19.054], [8.436, 1.457, 18.98], [3.797, 1.454, 18.98], [0.345, 6.958, 19.522], [4.984, 6.959, 19.532], [1.552, 0.28, 19.951], [6.186, 0.29, 19.952], [8.576, 4.153, 20.132], [3.934, 4.155, 20.136], [7.322, 7.107, 20.2], [2.683, 7.107, 20.193], [0.371, 2.143, 21.052], [5.007, 2.149, 21.053], [8.506, 8.972, 21.272], [3.862, 8.966, 21.272], [6.254, 5.089, 21.138], [1.612, 5.097, 21.142], [7.308, 2.29, 21.728], [2.667, 2.29, 21.731], [8.55, 6.161, 22.194], [3.914, 6.16, 22.194], [6.114, 7.802, 22.255], [1.475, 7.801, 22.258], [7.301, 4.261, 23.183], [2.663, 4.261, 23.18], [7.314, 0.38, 23.289], [2.675, 0.382, 23.289], [4.988, 0.999, 23.3], [0.346, 1.0, 23.302], [4.983, 3.66, 23.142], [0.342, 3.66, 23.141], [8.547, 7.771, 24.277], [3.908, 7.772, 24.277], [6.098, 6.134, 24.218], [1.46, 6.134, 24.219], [7.329, 2.354, 24.723], [2.688, 2.357, 24.723]]}}], "notes_on_the_results": {"notes": ["in cells 1 and 2 the two interfaces together are rich in the semiconductor's anions, as the search could choose among a face's endings and add atoms; a real contact with fewer to draw on could have another barrier", "at electron barriers under 0.12 eV the Fermi level is inside r²SCAN's own conduction band, whose electrons may hold the barrier up", "the search could add or remove atoms at the chemical potentials given, as if from a reservoir, and the interface energy includes what that gained; had the two crystals been their only source, with pure elements left over, the same cells would give 1.51 J/m², or less if those elements reacted in turn", "the calculated gap is 0.2 to 0.4 eV narrower than the measured one"]}, "run_times": ["structure search with the learned potential PET-MAD, 2 runs (163 to 208 atoms): 915 to 1,055 s each on 16 vCPUs (AMD EPYC).", "r²SCAN relaxation in our DFT code (208 atoms): 547 s on 60 vCPUs (AMD EPYC).", "r²SCAN single point in our DFT code (208 atoms): 1,452 s on 60 vCPUs (AMD EPYC).", "r²SCAN relaxation in our DFT code (163 atoms): 856 s on 16 vCPUs (AMD EPYC).", "r²SCAN single point in our DFT code (163 atoms): 211 s on 60 vCPUs (AMD EPYC)."]}